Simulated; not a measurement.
{"formula": "ZnGeP2", "space_group": "I-42d", "property": "Seebeck coefficient against doping and temperature", "of": {"carriers": "electrons"}, "method": {"name": "Boltzmann equation at a constant relaxation time, on r²SCAN's bands with spin–orbit coupling", "program": "The DFT code and BoltzTraP2 26.3.1", "known_error": "In our only tests with gaps over 1 eV in r²SCAN, on three oxides and TiCoSb, whose gaps reach 2.2 eV, it fell short of all 14 measured coefficients, typically by a third."}, "notes": ["BoltzTraP2 interpolated the bands from 381 k-points that symmetry leaves distinct, and misses further points near the edges by about 1 meV.", "Each mass is that of one parabolic band with as many electrons and the same conductivity or Seebeck coefficient.", "The values without an axis are for grains of all orientations side by side.", "While one sign of carrier conducts, the coefficient depends on how the relaxation time changes with energy, and not on its length. The second set of values has scattering in proportion to the density of states, which in doped crystals missed measurements by more, nearly always falling short, and sometimes had the wrong sign.", "Doping only moves the Fermi level in the static crystal's bands, which is crude at 10²¹ per cm³. Phonon drag and polarons are left out, and whether the crystal can be so doped or so heated isn't calculated.", "The remaining notes are on the crystal's structure and ground state.", "The gap in r²SCAN is typically 20 to 30% too narrow, by our tests."], "caution": "Some of these results are doubtful; see the notes after them.", "values": {"net_doping_per_cm3": [1e+18, 1e+19, 1e+20, 1e+21], "seebeck_coefficient_microvolt_per_K": {"300 K": [-505, -309, -136, -59], "600 K": [-622, -426, -241, -110], "900 K": [-699, -502, -310, -149]}, "seebeck_coefficient_with_scattering_by_density_of_states_microvolt_per_K": {"300 K": [-448, -254, -86, -25], "600 K": [-542, -346, -161, -48], "900 K": [-605, -408, -218, -74]}, "seebeck_coefficient_by_axis_microvolt_per_K": {"a": {"300 K": [-504, -308, -138, -64], "600 K": [-630, -433, -250, -117], "900 K": [-710, -513, -321, -156]}, "c": {"300 K": [-506, -310, -135, -49], "600 K": [-612, -415, -228, -97], "900 K": [-683, -485, -293, -136]}}, "conductivity_over_relaxation_time_1e18_per_ohm_m_s": {"300 K": [0.068, 0.68, 6.2, 57], "600 K": [0.061, 0.61, 5.9, 56], "900 K": [0.058, 0.57, 5.7, 53]}, "conductivity_over_relaxation_time_by_axis_1e18_per_ohm_m_s": {"a": {"300 K": [0.058, 0.57, 5.2, 54], "600 K": [0.053, 0.53, 5.2, 54], "900 K": [0.052, 0.52, 5.2, 52]}, "c": {"300 K": [0.089, 0.88, 8.3, 63], "600 K": [0.078, 0.77, 7.5, 60], "900 K": [0.069, 0.68, 6.7, 57]}}, "undoped_seebeck_coefficient_microvolt_per_K": {"900 K": 17}, "undoped_seebeck_coefficient_with_scattering_by_density_of_states_microvolt_per_K": {"900 K": 183}, "undoped_seebeck_coefficient_by_axis_microvolt_per_K": {"a": {"900 K": 57}, "c": {"900 K": -52}}, "undoped_conductivity_over_relaxation_time_1e18_per_ohm_m_s": {"900 K": 0.0019}, "undoped_conductivity_over_relaxation_time_by_axis_1e18_per_ohm_m_s": {"a": {"900 K": 0.0018}, "c": {"900 K": 0.0021}}, "undoped_carriers_of_each_sign_per_cm3": {"900 K": 1.6e+16}, "fermi_level_above_the_conduction_band_bottom_eV": {"300 K": [-0.09, -0.03, 0.06, 0.24], "600 K": [-0.24, -0.12, 0.02, 0.23], "900 K": [-0.41, -0.23, -0.05, 0.2]}, "conductivity_mass_in_electron_masses": {"300 K": [0.41, 0.42, 0.45, 0.49], "600 K": [0.46, 0.46, 0.47, 0.5], "900 K": [0.49, 0.49, 0.5, 0.53]}, "seebeck_mass_in_electron_masses": {"300 K": [1.1, 1.1, 1.2, 2.0], "600 K": [1.4, 1.4, 1.5, 2.0], "900 K": [1.6, 1.7, 1.7, 2.0]}, "highest_power_factor_over_relaxation_time_1e10_W_per_m_K2_s": {"300 K": 20, "600 K": 67, "900 K": 120}, "doping_at_that_power_factor_per_cm3": {"300 K": 9e+20, "600 K": 1e+21, "900 K": 1e+21}, "seebeck_coefficient_at_that_power_factor_microvolt_per_K": {"300 K": -61, "600 K": -110, "900 K": -149}, "with_a_coefficient_of_at_least_100_microvolt_per_K": {"highest_power_factor_over_relaxation_time_1e10_W_per_m_K2_s": {"300 K": 13}, "doping_at_that_power_factor_per_cm3": {"300 K": 2e+20}, "seebeck_coefficient_at_that_power_factor_microvolt_per_K": {"300 K": -100}}, "gap_of_these_bands_eV": 1.42}, "structure": {"cell": {"a": 5.447, "c": 10.73}, "sites": [["Zn", "4a", 0, 0, 0], ["Ge", "4b", 0, 0, 0.5], ["P", "8d", 0.2542, 0.25, 0.125]], "relaxed_in": "r²SCAN", "starting_structure": "a measured one from the Crystallography Open Database"}, "ground_state": {"method": "r²SCAN", "program": "dft", "energy_above_hull_meV_per_atom": 0, "magnetic_order": "none"}, "notes_on_the_results": {"notes": ["The bands have a gap of 1.42 eV, against a gap of 1.43 eV without spin–orbit coupling.", "Within 0.3 eV of their bottom, the conduction bands have minima at a point near k = (0.14, 0, 1) (4 valleys), at the zone-boundary point k = (0, 0, 1) (one valley, 0.06 eV higher), at the zone-boundary point k = (0.5, 0.5, 0) (2 valleys, shared by 2 bands, 0.12 eV higher), at a point near k = (0, 0, 0.25) (2 valleys, 0.18 eV higher) and further off at other points. Here k is in the reciprocal axes of the conventional cell. Valleys with a barrier of under 15 meV between them count as one.", "The undoped values hang on the gap, and the coefficient above all on the assumption that electrons and holes have the same relaxation time. At 900 K they hold only for a perfect crystal, since a real one's defects can outnumber so few carriers. At 300 and 600 K the gap is too wide for the sums to give them.", "The highest power factor is sought among the dopings of 10¹⁷ to 10²¹ per cm³ that give the coefficient the carriers' own sign, and leave the Fermi level within 0.5 eV of the gap. At 600 and 900 K it is still rising at one of those limits. At 300 K its coefficient is under 100 μV/K in size, so the carriers' own conduction of heat would leave a poor thermoelectric.", "The remaining notes are on the crystal's structure and ground state.", "Learned potentials relaxed some other structures of this formula and put them higher, and DFT didn't calculate them, so one may still be lower."]}, "run_times": {"this_property": ["r²SCAN+SOC single point with band energies, 4 runs (8 atoms, 75 k-points): from 10 s (bands at 30 k-points) to 46 s (bands at 217 k-points) on 16 vCPUs, summing to 1.9 min.", "BoltzTraP2, band interpolation and Boltzmann transport (8 atoms, 16 bands, 381 irreducible k-points): 19 s on 4 vCPUs (AMD EPYC).", "BoltzTraP2, band interpolation and search for valleys (8 atoms, 16 bands, 381 irreducible k-points): 20 s on 4 vCPUs (AMD EPYC).", "Together these used 33 vCPU-minutes."]}}